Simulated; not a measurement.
{"formula": "In2AsP", "space_group": "I-42d", "property": "point defect", "of": {"defect": "O on P's site"}, "method": {"name": "r²SCAN+rVV10 supercell at one k-point, searched from several starting structures in PBEsol, corrected for its size, and set against HSE06's band edges", "program": "VASP 6.6.1, with our DFT code for the band edges and the permittivity, and pydefect 0.10.1 for the correction", "known_error": "Twenty donors' levels were 0.15 eV from measured ones on average, but the seven deeper than 0.1 eV were 0.4 off and the worst 1.4; formation energies were 0.5 eV off for Schottky and Frenkel pairs, nearly all in halides, and a like calculation of neutral oxygen vacancies was 0.8 eV off."}, "notes": ["Charges from +1 to −1 were calculated, in a supercell of 48 atoms whose images lie 11.2 Å apart. There, at one mean-value k-point, away from Γ, VASP relaxed six defect structures with PBEsol, and then, with r²SCAN+rVV10, the best at each charge that the defect held. A relaxation stops, often at its first step in the second functional, once it is predicted to gain under 4 meV more in the first or 8 meV in the second, and that gain is counted. One that runs out of steps may have up to 50 meV left. The size correction (after Kumagai and Oba) uses a static permittivity of 13.9.", "O₂ is taken as no richer than at 1000 K and 1 bar, and all else is at 0 K.", "Only the nearest neighbours are listed, so longer bonds may be left out."], "caution": "The crystal's structure or ground state is in some doubt; see the notes after the results.", "structure": {"cell": {"a": 5.984, "c": 11.958}, "sites": [["In", "8d", 0.2606, 0.25, 0.125], ["As", "4a", 0, 0, 0], ["P", "4b", 0, 0, 0.5]], "relaxed_in": "r²SCAN+rVV10", "starting_structure": "a calculated one from the Alexandria database"}, "values": {"host_band_gap_eV": 0.91, "stable_charges": [1, 0], "transition_levels": [{"charges": "+1/0", "above_valence_band_eV": 0.86, "below_conduction_band_eV": 0.05}], "formation_energy_with_fermi_level_at_valence_band_top_eV": {"+1": 0.92, "0": 1.78, "-1": 2.92}, "formation_energy_with_fermi_level_in_mid_gap_eV": 1.37, "growth_for_these_energies": {"favours_the_defect": "most", "chemical_potentials_from_elements_at_0_K_eV": {"O": -3.3, "P": -0.7}, "in_equilibrium_with": ["elemental In", "solid InAs from the Materials Project", "solid In₂O(PO₄) from the Materials Project"]}, "unpaired_electrons": {"+1": 0, "0": 1}}, "ground_state": {"method": "r²SCAN+rVV10", "program": "our DFT code", "energy_above_hull_meV_per_atom": 2, "magnetic_order": "none"}, "notes_on_the_results": {"notes": ["Aligned by the mean electrostatic potential, HSE06's valence-band top lies 0.18 eV below r²SCAN+rVV10's, and its conduction-band bottom 0.14 eV above r²SCAN+rVV10's, whose gap is 0.59 eV with the supercell's settings. Unless it is said below, a deep level stays put while those edges move, so its depth changes by that edge's shift.", "No negative state was found to be stable in the gap (though the crossing (0/−1) lies only 0.24 eV inside the conduction band).", "At a charge of +1, it has 4 In at 2.33 Å, where P had 4 In at 2.55 Å. At a charge of 0, with one unpaired electron and 41% of the atoms' spin on four In and one As, it has 4 In at 2.29 Å, where P had 4 In at 2.55 Å.", "These energies put the crystal 2 meV per atom above its competing phases of other formulas, which is within the functional's error, so it is taken as level with them, which narrows the chemical potentials' range or fixes them.", "The remaining notes are on the crystal's structure and ground state.", "At its size, the gap in r²SCAN+rVV10 is typically 20 to 40% too narrow, by our tests, and can be under half the real one."]}, "run_times": {"this_property": ["Our DFT code, r²SCAN single point, 2 runs (8 atoms): 8 s (75 k-points) and 11 s (200 k-points) on 4 vCPUs (AMD EPYC).", "Our DFT code, r²SCAN single point with band energies, 3 runs (8 atoms): from 8 s (147 k-points, bands at 3 k-points) to 22 s (147 k-points, bands at 70 k-points) on 4 vCPUs (AMD EPYC), summing to 42 s.", "Our DFT code, HSE06 single point (8 atoms, 75 k-points): 27 s on 16 vCPUs (AMD EPYC).", "Our DFT code, r²SCAN DFPT Γ-point phonons, permittivity and Born charges with their ground state (8 atoms, 200 k-points, further k-points of its own for the field's response): 44 s on 16 vCPUs (AMD EPYC).", "pydefect, finite-size charge corrections, 6 runs: 2 to 3 s each on 4 vCPUs (AMD EPYC), summing to 14 s.", "Its runs, timed or not, include those on the perfect crystal, and any on an element, but not those behind its hull of competing phases."]}}